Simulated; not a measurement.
{"formula": "Sr2Rh3CuAs4", "space_group": "P-4m2", "property": "optical response and colour of a metal", "method": {"name": "r²SCAN", "program": "dft", "known_error": "In our tests on 21 metals, its reflectance near 633 nm missed the measured one by 4 percentage points in the median, but by 19 to 28 in copper, TiN and AuAl₂, and in an earlier test by 38 in VN."}, "notes": ["The spectrum is that of independent particles, without local fields or spin–orbit coupling. The free electrons' damping isn't calculated, but taken as 0.1 eV. The transitions between bands are smeared by 0.1 eV, and their lifetimes, which would smooth peaks and dips, are left out.", "A reflectance is a flat surface's at normal incidence, and the colour is that of its mirror reflection in daylight. They and ε are means over polarisations. The film is free-standing and has that mean ε, and the sunlight is AM1.5G. The sphere is far smaller than the wavelength, and a value for a range is a mean over photon energy.", "The lowest plasmon is taken as the first energy at which ε₁ rises through zero with an ε₂ under 2, or under 5 if that zero is sharp. The strongest peak of energy loss can lie far higher. Over 8 eV ε₁ often grazes zero, so the plasmon can be many eV wide, and another zero could have counted. Its energy hasn't been tested against measurement."], "values": {"unscreened_plasma_energy_of_free_electrons_eV": 4.3, "least_unscreened_plasma_energy_over_polarisations_eV": 2.93, "polarisation_of_plasmon_and_onset": "across c", "lowest_plasmon_eV": 15.74, "interband_onset_eV": null, "reflectance_percent": {"450 nm": 33, "550 nm": 46, "633 nm": 56, "650 nm": 58}, "permittivity_at_633_nm": {"ε1": -5.7, "ε2": 8.5}, "interband_ε2": {"0.5 eV": 69, "0.75 eV": 42, "1 eV": 27, "1.25 eV": 19, "1.5 eV": 16, "2 eV": 7.9, "3 eV": 5.9, "5 eV": 7.6}, "plasmonic_quality_−ε1/ε2_at_633_nm": 0.67, "colour_CIELAB": {"L*": 74, "a*": 2, "b*": 16, "C*": 16}, "sunlight_absorbed_by_an_opaque_piece_percent": 41, "daylight_through_a_10_nm_film_percent": 48, "width_of_hyperbolic_range_eV": 0.0, "absorption_of_a_small_sphere_in_water_um2_per_um3": {"400 to 700 nm": 31, "700 to 1350 nm": 6.7}, "mean_interband_ε2_from_800_to_2500_nm": 31}, "structure": {"cell": {"a": 4.385, "c": 9.814}, "sites": [["Sr", "2g", 0, 0.5, 0.2517], ["Rh", "1a", 0, 0, 0], ["Rh", "2g", 0, 0.5, 0.6145], ["Cu", "1b", 0.5, 0.5, 0], ["As", "1c", 0.5, 0.5, 0.5], ["As", "1d", 0, 0, 0.5], ["As", "2g", 0, 0.5, 0.871]], "relaxed_in": "r²SCAN", "starting_structure": "a calculated one from the Alexandria database"}, "ground_state": {"method": "r²SCAN", "program": "dft", "energy_above_hull_meV_per_atom": 77, "magnetic_order": "none"}, "notes_on_the_results": {"notes": ["The free electrons' plasma energy is 4.30 eV (4.8 across c and 2.9 along c). The plasmon is given for light polarised across c, where the crystal conducts best. That polarisation's ε₁ first rises through zero at 2.50 eV, but with an ε₂ of 6.7 that is too damped to count as a plasmon. The lowest zero that is sharp, or has little loss, is the plasmon at 15.74 eV.", "Up to 8 eV, the mean ε₂ of the transitions between bands has a local peak of 8.0 at 5.9 eV. For light polarised across c, the ε₂ of the transitions between bands is already over 1 at 0.3 eV, the lowest energy that is looked at, so no onset is given. A clear window, in which it stays under 1 just above the plasmon, is looked for only where the plasmon lies under 5 eV.", "At 633 nm, by axis, ε is −3.6 + 7.8i across c and −9.8 + 9.9i along c. Depending on the polarisation, it reflects 51% across c and 68% along c, a contrast of 17 points.", "Between 0.5 and 5 eV, a small sphere of it in water absorbs with its most prominent peak at 2.52 eV, where its cross-section for each volume is 37 μm² per μm³ and ε is −2.7 + 5.3i for the polarisation that absorbs most. The sphere's plasmon needs ε₁ near −3.5 and a small ε₂.", "From 6.49 eV to 7.95 eV, ε₁ is negative for one polarisation and positive for another, and that is the widest of several such stretches. But to count as hyperbolic it has to be larger in size than ε₂ in both, and no such range is 0.05 eV wide. Within that stretch it comes nearest at 7.78 eV, where ε is −1.3 + 6.7i across c and 1.5 + 7.9i along c."]}, "run_times": {"this_property": ["r²SCAN single point with independent-particle optics (10 atoms, 294 k-points, 147-point k-mesh for the optics, 159 bands, k·p interpolation between the k-points): 98 s on 4 vCPUs (AMD EPYC)."]}}